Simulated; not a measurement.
{"formula": "SrCu3Rh4O12", "space_group": "Im-3", "property": "electric field gradients and quadrupole couplings", "method": {"name": "r²SCAN+U (U = 3 eV on Cu)", "program": "dft", "known_error": "In our tests on 74 crystals, none a known magnet or with a U, 83 quadrupole couplings lay typically 10% from the measured ones, but small ones can be far off, and in four salts with nearly degenerate d orbitals Fe's Mössbauer splittings were mostly 1.6 to 3 times too large."}, "notes": ["The gradients are for atoms at rest. Vzz is the tensor's principal value of largest size. A coupling is the size of eQVzz/h, for the isotope's tabulated quadrupole moment Q (Stone, IAEA, INDC(NDS)-0833, 2021).", "The gradients are those of the magnetic state, whose order, uneven filling of the orbitals or slight distortion can give a site a gradient or an asymmetry that the structure's symmetry forbids. Where it makes a site's atoms differ, the largest is given. An NQR line leaves out the hyperfine field of that order, which would split it.", "The remaining notes are on the crystal's structure and ground state.", "r²SCAN+U can choose the wrong magnetic order, or give one to a crystal that really has none."], "caution": "Some of these results are doubtful; see the notes after them.", "values": {"sites": {"Sr": {"Vzz_1e21_V_per_m2": 0.0}, "Cu": {"Vzz_1e21_V_per_m2": -7.17, "asymmetry": 0.16, "Vzz_axis": "along ⟨100⟩", "isotope": "63Cu", "quadrupole_coupling_size_MHz": 38.1, "highest_NQR_line_MHz": 19.2}, "Rh": {"Vzz_1e21_V_per_m2": 7.25, "asymmetry": 0.0}, "O": {"Vzz_1e21_V_per_m2": 8.79, "asymmetry": 0.83, "isotope": "17O", "quadrupole_coupling_size_MHz": 5.44, "highest_NQR_line_MHz": 1.48}}}, "structure": {"cell": {"a": 7.462}, "sites": [["Sr", "2a", 0, 0, 0], ["Cu", "6b", 0, 0.5, 0.5], ["Rh", "8c", 0.25, 0.25, 0.25], ["O", "24g", 0, 0.1772, 0.3097]], "relaxed_in": "r²SCAN+U (U = 3 eV on Cu)", "starting_structure": "a calculated one from the Alexandria database"}, "ground_state": {"method": "r²SCAN+U", "program": "dft", "energy_above_hull_meV_per_atom": 17, "magnetic_order": "ferromagnetic", "kind_of_order_is_decided_in_this_method": false}, "notes_on_the_results": {"notes": ["By Löwdin's projections, Cu's d orbitals hold 9.31 electrons, and dxy + dx²−y² − (dxz + dyz)/2 − dz² is −0.58, with z along the axis of Vzz. These counts move charge from anions to cations, so they compare only between sites with like neighbours, and to about 0.03 electron. A positive imbalance makes Vzz more positive, but uneven p orbitals, which aren't counted, often outweigh it.", "At Rh and O, a coarser mesh of k-points may change the gradient by up to a quarter, or by 0.04 × 10²¹ V/m² where it is small.", "Where the asymmetry is near 1, Vzz's sign and axis say little.", "The remaining notes are on the crystal's structure and ground state.", "The magnetic order is undecided, since the lowest states are too close to rank with confidence.", "The Rh ions lie on a symmetry axis and, by a rough count from the net moment, may have their d level partly filled, and no run started from a Jahn–Teller distortion that alternates from ion to ion. So r²SCAN+U could have missed a gap that needs such a distortion, or an order of the orbitals or charges.", "The electrons with a U may settle in several states, and this is the lowest that a search found in this cell.", "The crystal comes out as a metal with its U, which suits insulators: a U favours moments, and an order of charges or orbitals that would open a gap can be missed.", "The ground state leaves out spin–orbit coupling, which is strong on Rh, and can change or remove the moments, and with them the order and any gap."]}, "run_times": {"this_property": ["r²SCAN+U single point with electric field gradients, 2 runs (20 atoms, spin-polarised): 31 s (8×8×8 k-mesh) and 60 s (864 k-points) on 16 vCPUs (Intel Xeon).", "r²SCAN+U single point (20 atoms, 8×8×8 k-mesh, spin-polarised): 45 s on 16 vCPUs (Intel Xeon).", "Together these used 36 vCPU-minutes."]}}